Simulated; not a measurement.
{"material": "amorphous Hf₀.₆Ta₀.₄O₂.₂ on GaN", "family": "amorphous insulators on GaN and silicon carbide", "design": {"channel": "GaN", "host": "Hf", "guest": "Ta", "share": 0.4, "nitrogen": 0}, "what": "one periodic stack of amorphous Hf₀.₆Ta₀.₄O₂.₂ and GaN(0001), with two interfaces", "formula": "Ga120Hf18Ta12H18N120O75", "method": "Quenched from the melt with the learned potential PET-MAD, and partly relaxed in r²SCAN with the channel's inner planes held. The barriers use this stack's line-up, HSE06 edges for the channel, and dielectric-dependent PBE0 edges for the vibrating glass. The channel is two mirrored halves, whose backs are capped with hydrogen and face each other across a gap.", "check_against_measurements": {"summary": "Barriers for holes were compared with 18 photoemission values from three groups, mostly of simple oxides on GaN. A change of insulator within one group's values was 0.63 eV off, against 1.03 eV for predicting no change, but among the metal oxides alone it was hardly better than predicting no change. Barriers for electrons failed the same check (1.6 eV off, no better than no change), and oxynitrides, the interface's own dipole and the other properties are unchecked.", "properties": {"barrier for holes": {"bar": "missed, with an error in a change of 0.63 eV, where 0.5 was allowed and predicting no change gives 1.03", "least_change_taken_as_resolved": "0.65 eV"}}, "failed": {"barrier for electrons": "an error in a change of 1.63 eV, against a bar of 0.50 and 1.60 for predicting no change"}}, "known_limit": "Against 12 measured cases on GaN and SiC, ten of this method's conduction edges were within about 0.8 eV, as often high as low. MgO's was about 3 eV too low, and that of an oxide of Al and Ti 1.5 eV too high. So a change in the barrier for electrons between insulators was no better than predicting none.", "caveats": ["By our own rule, a cell is partly crystallised if its cations' strongest Bragg peak is over half a perfect crystal's. Glassy ones have 0.15 to 0.4 of it, and some lie between.", "The hybrid's gaps of these glasses can miss those of real films by about 2 eV either way. Silica's is 9.9 eV against a measured 8.9 (Afanas'ev and Stesmans, 2000), and MgO's barriers on GaN are 2.3 eV for holes and 0.1 for electrons, against a measured 1.2 and 2.8 (Supardan and colleagues, 2019)."], "against_photoemission": "This very pair wasn't compared. In the check's HfO₂ on GaN, the barrier for holes is 0.31 eV above the median of 2 series of measurements (whose values span 1.3 eV). This design may miss by another amount.", "quench_ps": 13.8, "partly_crystallised": false, "strongest_bragg_peak_of_the_cations": 0.349, "barriers_ev": {"electrons": 1.61, "holes": 1.145}, "r2scan_gap_at_one_k_point_ev": 2.235, "largest_force_left_ev_angstrom": 0.092, "structure_from_learned_potential": {"lattice_angstrom": [[9.567, 5.524, 0.0], [-9.567, 5.524, 0.0], [0.0, 0.0, 44.647]], "sites_fractional": [["Ga", 0.0013, 0.5019, 0.6304], ["Ga", 0.1645, 0.836, 0.6267], ["Ga", 0.9999, 0.0028, 0.6272], ["Ga", 0.1646, 0.3363, 0.629], ["Ga", 0.3333, 0.6734, 0.6281], ["Ga", 0.3348, 0.1731, 0.6288], ["Ga", 0.5, 0.5059, 0.6281], ["Ga", 0.6704, 0.8392, 0.6281], ["Ga", 0.4992, 0.0054, 0.6285], ["Ga", 0.6703, 0.3423, 0.6286], ["Ga", 0.8338, 0.6703, 0.6277], ["Ga", 0.8333, 0.1691, 0.6299], ["N", 0.1651, 0.6672, 0.6138], ["N", 0.3334, 0.0062, 0.6137], ["N", 0.1675, 0.171, 0.6147], ["N", 0.3313, 0.5036, 0.6146], ["N", 0.5031, 0.8404, 0.6142], ["N", 0.5024, 0.3399, 0.614], ["N", 0.6667, 0.6702, 0.6136], ["N", 0.8338, 0.0046, 0.6136], ["N", 0.6673, 0.1724, 0.6152], ["N", 0.837, 0.5049, 0.6146], ["N", 0.9981, 0.8353, 0.613], ["N", 0.9998, 0.3351, 0.6141], ["Ga", 0.166, 0.6658, 0.5705], ["Ga", 0.3336, 0.0011, 0.5703], ["Ga", 0.1671, 0.1675, 0.5706], ["Ga", 0.3328, 0.5002, 0.5706], ["Ga", 0.5006, 0.8344, 0.5705], ["Ga", 0.5005, 0.3342, 0.5705], ["Ga", 0.6667, 0.667, 0.5702], ["Ga", 0.8332, 0.0009, 0.5703], ["Ga", 0.6672, 0.1674, 0.571], ["Ga", 0.8344, 0.5005, 0.5707], ["Ga", 0.9996, 0.8333, 0.5698], ["Ga", 0.9999, 0.3335, 0.5708], ["N", 0.0, 0.5, 0.5559], ["N", 0.1667, 0.8333, 0.5559], ["N", 0.0, 0.0, 0.5559], ["N", 0.1667, 0.3333, 0.5559], ["N", 0.3333, 0.6667, 0.5559], ["N", 0.3333, 0.1667, 0.5559], ["N", 0.5, 0.5, 0.5559], ["N", 0.6667, 0.8333, 0.5559], ["N", 0.5, 0.0, 0.5559], ["N", 0.6667, 0.3333, 0.5559], ["N", 0.8333, 0.6667, 0.5559], ["N", 0.8333, 0.1667, 0.5559], ["Ga", 0.0, 0.5, 0.5121], ["Ga", 0.1667, 0.8333, 0.5121], ["Ga", 0.0, 0.0, 0.5121], ["Ga", 0.1667, 0.3333, 0.5121], ["Ga", 0.3333, 0.6667, 0.5121], ["Ga", 0.3333, 0.1667, 0.5121], ["Ga", 0.5, 0.5, 0.5121], ["Ga", 0.6667, 0.8333, 0.5121], ["Ga", 0.5, 0.0, 0.5121], ["Ga", 0.6667, 0.3333, 0.5121], ["Ga", 0.8333, 0.6667, 0.5121], ["Ga", 0.8333, 0.1667, 0.5121], ["N", 0.1667, 0.6667, 0.4978], ["N", 0.3333, 1.0, 0.4978], ["N", 0.1667, 0.1667, 0.4978], ["N", 0.3333, 0.5, 0.4978], ["N", 0.5, 0.8333, 0.4978], ["N", 0.5, 0.3333, 0.4978], ["N", 0.6667, 0.6667, 0.4978], ["N", 0.8333, 1.0, 0.4978], ["N", 0.6667, 0.1667, 0.4978], ["N", 0.8333, 0.5, 0.4978], ["N", 0.0, 0.8333, 0.4978], ["N", 1.0, 0.3333, 0.4978], ["Ga", 0.1667, 0.6667, 0.4539], ["Ga", 0.3333, 1.0, 0.4539], ["Ga", 0.1667, 0.1667, 0.4539], ["Ga", 0.3333, 0.5, 0.4539], ["Ga", 0.5, 0.8333, 0.4539], ["Ga", 0.5, 0.3333, 0.4539], ["Ga", 0.6667, 0.6667, 0.4539], ["Ga", 0.8333, 1.0, 0.4539], ["Ga", 0.6667, 0.1667, 0.4539], ["Ga", 0.8333, 0.5, 0.4539], ["Ga", 0.0, 0.8333, 0.4539], ["Ga", 1.0, 0.3333, 0.4539], ["N", 0.0, 0.5, 0.4396], ["N", 0.1667, 0.8333, 0.4396], ["N", 0.0, 0.0, 0.4396], ["N", 0.1667, 0.3333, 0.4396], ["N", 0.3333, 0.6667, 0.4396], ["N", 0.3333, 0.1667, 0.4396], ["N", 0.5, 0.5, 0.4396], ["N", 0.6667, 0.8333, 0.4396], ["N", 0.5, 0.0, 0.4396], ["N", 0.6667, 0.3333, 0.4396], ["N", 0.8333, 0.6667, 0.4396], ["N", 0.8333, 0.1667, 0.4396], ["Ga", 0.0, 0.5, 0.3957], ["Ga", 0.1667, 0.8333, 0.3957], ["Ga", 0.0, 0.0, 0.3957], ["Ga", 0.1667, 0.3333, 0.3957], ["Ga", 0.3333, 0.6667, 0.3957], ["Ga", 0.3333, 0.1667, 0.3957], ["Ga", 0.5, 0.5, 0.3957], ["Ga", 0.6667, 0.8333, 0.3957], ["Ga", 0.5, 0.0, 0.3957], ["Ga", 0.6667, 0.3333, 0.3957], ["Ga", 0.8333, 0.6667, 0.3957], ["Ga", 0.8333, 0.1667, 0.3957], ["N", 0.1667, 0.6667, 0.3814], ["N", 0.3333, 1.0, 0.3814], ["N", 0.1667, 0.1667, 0.3814], ["N", 0.3333, 0.5, 0.3814], ["N", 0.5, 0.8333, 0.3814], ["N", 0.5, 0.3333, 0.3814], ["N", 0.6667, 0.6667, 0.3814], ["N", 0.8333, 1.0, 0.3814], ["N", 0.6667, 0.1667, 0.3814], ["N", 0.8333, 0.5, 0.3814], ["N", 0.0, 0.8333, 0.3814], ["N", 1.0, 0.3333, 0.3814], ["H", 0.3333, 1.0, 0.3586], ["H", 0.1667, 0.1667, 0.3586], ["H", 0.3333, 0.5, 0.3586], ["H", 0.5, 0.8333, 0.3586], ["H", 0.6667, 0.6667, 0.3586], ["H", 0.6667, 0.1667, 0.3586], ["H", 0.8333, 0.5, 0.3586], ["H", 0.0, 0.8333, 0.3586], ["H", 1.0, 0.3333, 0.3586], ["Ga", 0.0049, 0.5015, 0.0002], ["Ga", 0.1683, 0.8339, 0.0008], ["Ga", 0.0073, 0.0016, 0.9999], ["Ga", 0.171, 0.3372, 0.002], ["Ga", 0.3367, 0.6731, 0.0004], ["Ga", 0.3401, 0.1703, 0.9999], ["Ga", 0.4999, 0.4998, 0.0013], ["Ga", 0.6714, 0.8382, 0.001], ["Ga", 0.5081, 0.0048, 0.9995], ["Ga", 0.67, 0.3351, 0.9994], ["Ga", 0.8351, 0.6689, 0.0015], ["Ga", 0.8372, 0.1686, 0.0015], ["N", 0.1685, 0.6683, 0.0152], ["N", 0.338, 0.0018, 0.013], ["N", 0.173, 0.1693, 0.0142], ["N", 0.3353, 0.5061, 0.0148], ["N", 0.5038, 0.8375, 0.0145], ["N", 0.5043, 0.3352, 0.0151], ["N", 0.6664, 0.6683, 0.0141], ["N", 0.8413, 0.0031, 0.0146], ["N", 0.6716, 0.17, 0.015], ["N", 0.8371, 0.5016, 0.0135], ["N", 0.0029, 0.8345, 0.0154], ["N", 0.003, 0.3351, 0.0149], ["Ga", 0.1668, 0.6668, 0.0584], ["Ga", 0.3342, 0.0003, 0.0576], ["Ga", 0.1675, 0.1665, 0.0581], ["Ga", 0.3337, 0.5013, 0.0584], ["Ga", 0.5003, 0.834, 0.0581], ["Ga", 0.5007, 0.3333, 0.0583], ["Ga", 0.6665, 0.6669, 0.0582], ["Ga", 0.8349, 0.0006, 0.0582], ["Ga", 0.6671, 0.1672, 0.0582], ["Ga", 0.8338, 0.4998, 0.0578], ["Ga", 0.0006, 0.8337, 0.0585], ["Ga", 0.0002, 0.3337, 0.0585], ["N", 0.0, 0.5, 0.0725], ["N", 0.1667, 0.8333, 0.0725], ["N", 0.0, 0.0, 0.0725], ["N", 0.1667, 0.3333, 0.0725], ["N", 0.3333, 0.6667, 0.0725], ["N", 0.3333, 0.1667, 0.0725], ["N", 0.5, 0.5, 0.0725], ["N", 0.6667, 0.8333, 0.0725], ["N", 0.5, 0.0, 0.0725], ["N", 0.6667, 0.3333, 0.0725], ["N", 0.8333, 0.6667, 0.0725], ["N", 0.8333, 0.1667, 0.0725], ["Ga", 0.0, 0.5, 0.1163], ["Ga", 0.1667, 0.8333, 0.1163], ["Ga", 0.0, 0.0, 0.1163], ["Ga", 0.1667, 0.3333, 0.1163], ["Ga", 0.3333, 0.6667, 0.1163], ["Ga", 0.3333, 0.1667, 0.1163], ["Ga", 0.5, 0.5, 0.1163], ["Ga", 0.6667, 0.8333, 0.1163], ["Ga", 0.5, 0.0, 0.1163], ["Ga", 0.6667, 0.3333, 0.1163], ["Ga", 0.8333, 0.6667, 0.1163], ["Ga", 0.8333, 0.1667, 0.1163], ["N", 0.1667, 0.6667, 0.1307], ["N", 0.3333, 1.0, 0.1307], ["N", 0.1667, 0.1667, 0.1307], ["N", 0.3333, 0.5, 0.1307], ["N", 0.5, 0.8333, 0.1307], ["N", 0.5, 0.3333, 0.1307], ["N", 0.6667, 0.6667, 0.1307], ["N", 0.8333, 1.0, 0.1307], ["N", 0.6667, 0.1667, 0.1307], ["N", 0.8333, 0.5, 0.1307], ["N", 0.0, 0.8333, 0.1307], ["N", 1.0, 0.3333, 0.1307], ["Ga", 0.1667, 0.6667, 0.1745], ["Ga", 0.3333, 1.0, 0.1745], ["Ga", 0.1667, 0.1667, 0.1745], ["Ga", 0.3333, 0.5, 0.1745], ["Ga", 0.5, 0.8333, 0.1745], ["Ga", 0.5, 0.3333, 0.1745], ["Ga", 0.6667, 0.6667, 0.1745], ["Ga", 0.8333, 1.0, 0.1745], ["Ga", 0.6667, 0.1667, 0.1745], ["Ga", 0.8333, 0.5, 0.1745], ["Ga", 0.0, 0.8333, 0.1745], ["Ga", 1.0, 0.3333, 0.1745], ["N", 0.0, 0.5, 0.1889], ["N", 0.1667, 0.8333, 0.1889], ["N", 0.0, 0.0, 0.1889], ["N", 0.1667, 0.3333, 0.1889], ["N", 0.3333, 0.6667, 0.1889], ["N", 0.3333, 0.1667, 0.1889], ["N", 0.5, 0.5, 0.1889], ["N", 0.6667, 0.8333, 0.1889], ["N", 0.5, 0.0, 0.1889], ["N", 0.6667, 0.3333, 0.1889], ["N", 0.8333, 0.6667, 0.1889], ["N", 0.8333, 0.1667, 0.1889], ["Ga", 0.0, 0.5, 0.2327], ["Ga", 0.1667, 0.8333, 0.2327], ["Ga", 0.0, 0.0, 0.2327], ["Ga", 0.1667, 0.3333, 0.2327], ["Ga", 0.3333, 0.6667, 0.2327], ["Ga", 0.3333, 0.1667, 0.2327], ["Ga", 0.5, 0.5, 0.2327], ["Ga", 0.6667, 0.8333, 0.2327], ["Ga", 0.5, 0.0, 0.2327], ["Ga", 0.6667, 0.3333, 0.2327], ["Ga", 0.8333, 0.6667, 0.2327], ["Ga", 0.8333, 0.1667, 0.2327], ["N", 0.1667, 0.6667, 0.247], ["N", 0.3333, 1.0, 0.247], ["N", 0.1667, 0.1667, 0.247], ["N", 0.3333, 0.5, 0.247], ["N", 0.5, 0.8333, 0.247], ["N", 0.5, 0.3333, 0.247], ["N", 0.6667, 0.6667, 0.247], ["N", 0.8333, 1.0, 0.247], ["N", 0.6667, 0.1667, 0.247], ["N", 0.8333, 0.5, 0.247], ["N", 0.0, 0.8333, 0.247], ["N", 1.0, 0.3333, 0.247], ["H", 0.3333, 1.0, 0.2699], ["H", 0.1667, 0.1667, 0.2699], ["H", 0.3333, 0.5, 0.2699], ["H", 0.5, 0.8333, 0.2699], ["H", 0.6667, 0.6667, 0.2699], ["H", 0.6667, 0.1667, 0.2699], ["H", 0.8333, 0.5, 0.2699], ["H", 0.0, 0.8333, 0.2699], ["H", 1.0, 0.3333, 0.2699], ["O", 0.8972, 0.2988, 0.8496], ["Ta", 0.896, 0.0607, 0.7605], ["Ta", 0.8138, 0.3786, 0.8729], ["O", 0.3477, 0.1833, 0.8457], ["Hf", 0.9945, 0.711, 0.7539], ["Hf", 0.1862, 0.1362, 0.8743], ["O", 0.6784, 0.883, 0.961], ["Hf", 0.5983, 0.2076, 0.7707], ["O", 0.3987, 0.4607, 0.9053], ["O", 0.5421, 0.0367, 0.958], ["O", 0.1283, 0.9403, 0.8846], ["Hf", 0.308, 0.8511, 0.6941], ["O", 0.0028, 0.1015, 0.8545], ["O", 0.356, 0.1814, 0.9571], ["O", 0.601, 0.4926, 0.8422], ["O", 0.9843, 0.9794, 0.6678], ["O", 0.0776, 0.6029, 0.7758], ["O", 0.1412, 0.2272, 0.9101], ["O", 0.6223, 0.1929, 0.7287], ["O", 0.4825, 0.0214, 0.6702], ["Ta", 0.238, 0.0715, 0.7517], ["O", 0.4425, 0.6746, 0.8709], ["O", 0.3688, 0.7193, 0.7825], ["O", 0.5725, 0.0375, 0.7874], ["O", 0.9761, 0.8267, 0.7208], ["O", 0.1627, 0.3344, 0.6722], ["O", 0.6822, 0.8306, 0.6697], ["O", 0.1681, 0.4972, 0.9125], ["O", 0.6341, 0.8709, 0.9027], ["Hf", 0.8156, 0.9455, 0.8737], ["O", 0.0964, 0.4494, 0.7321], ["O", 0.3325, 0.0294, 0.7186], ["Hf", 0.0022, 0.2895, 0.9295], ["O", 0.639, 0.2701, 0.8451], ["O", 0.8328, 0.6904, 0.9605], ["O", 0.6678, 0.3631, 0.6709], ["O", 0.061, 0.0608, 0.7683], ["O", 0.7509, 0.9321, 0.7836], ["Hf", 0.5252, 0.1918, 0.931], ["O", 0.8333, 0.9634, 0.7231], ["Ta", 0.1684, 0.6624, 0.9362], ["O", 0.0134, 0.6837, 0.9154], ["O", 0.9037, 0.5645, 0.8638], ["O", 0.1567, 0.8906, 0.7681], ["O", 0.2686, 0.7705, 0.8963], ["O", 0.7879, 0.3574, 0.7811], ["O", 0.1675, 0.3222, 0.9603], ["O", 0.6403, 0.346, 0.8971], ["O", 0.8431, 0.1727, 0.9595], ["O", 0.6746, 0.6725, 0.7143], ["Hf", 0.0556, 0.2988, 0.8314], ["O", 0.3818, 0.2244, 0.9021], ["O", 0.3942, 0.83, 0.8342], ["Ta", 0.3219, 0.3247, 0.9363], ["O", 0.3594, 0.2142, 0.6697], ["O", 0.4893, 0.5213, 0.6696], ["Hf", 0.4835, 0.8744, 0.875], ["O", 0.8342, 0.54, 0.7268], ["Ta", 0.7224, 0.6594, 0.8182], ["Hf", 0.5098, 0.1879, 0.6944], ["O", 0.6551, 0.3231, 0.9588], ["Hf", 0.5601, 0.8684, 0.8039], ["O", 0.4514, 0.4596, 0.9618], ["Hf", 0.2709, 0.6325, 0.7433], ["Ta", 0.5174, 0.3181, 0.862], ["O", 0.5623, 0.0566, 0.9033], ["O", 0.8696, 0.8481, 0.9058], ["Hf", 0.9701, 0.3775, 0.7695], ["O", 0.1217, 0.7583, 0.8299], ["O", 0.2385, 0.3464, 0.8553], ["Hf", 0.5093, 0.6971, 0.6946], ["O", 0.3992, 0.1817, 0.7737], ["O", 0.0381, 0.4979, 0.9589], ["O", 0.3237, 0.704, 0.9595], ["O", 0.3641, 0.5309, 0.7206], ["O", 0.5844, 0.6883, 0.8055], ["O", 0.1638, 0.5348, 0.8516], ["O", 0.4394, 0.796, 0.7218], ["Ta", 0.8592, 0.8528, 0.6947], ["O", 0.0282, 0.9815, 0.9593], ["Ta", 0.967, 0.8185, 0.9359], ["Ta", 0.2882, 0.5102, 0.8797], ["O", 0.8566, 0.1016, 0.9078], ["Hf", 0.2108, 0.6579, 0.8136], ["Ta", 0.7022, 0.5221, 0.7001], ["O", 0.819, 0.7993, 0.8454], ["Ta", 0.685, 0.0104, 0.9338], ["O", 0.6576, 0.9396, 0.8469], ["O", 0.8417, 0.6745, 0.7867], ["O", 0.8981, 0.2153, 0.7382], ["O", 0.8177, 0.6671, 0.6697], ["O", 0.8879, 0.359, 0.9083], ["O", 0.5227, 0.3741, 0.7154], ["Hf", 0.3313, 0.3533, 0.6973], ["O", 0.9963, 0.4748, 0.6708], ["O", 0.9429, 0.2039, 0.7941], ["O", 0.1431, 0.4453, 0.7989], ["O", 0.8452, 0.1736, 0.6704], ["Hf", 0.0953, 0.7535, 0.8726], ["O", 0.3602, 0.7112, 0.6688], ["O", 0.2242, 0.205, 0.726], ["Hf", 0.9918, 0.325, 0.6937], ["O", 0.1684, 0.8317, 0.6667], ["O", 0.142, 0.8039, 0.9595], ["O", 0.1715, 0.725, 0.7252]]}, "structure_after_r2scan": {"lattice_angstrom": [[9.567, 5.524, 0.0], [-9.567, 5.524, 0.0], [0.0, 0.0, 44.647]], "sites_fractional": [["Ga", 0.0006, 0.5002, 0.6303], ["Ga", 0.1632, 0.8337, 0.6263], ["Ga", 0.9985, 0.0005, 0.6268], ["Ga", 0.1633, 0.3344, 0.6289], ["Ga", 0.3322, 0.6712, 0.6277], ["Ga", 0.3335, 0.1711, 0.6286], ["Ga", 0.4985, 0.5036, 0.628], ["Ga", 0.6684, 0.8364, 0.6276], ["Ga", 0.4974, 0.0029, 0.6284], ["Ga", 0.6683, 0.3389, 0.6286], ["Ga", 0.8321, 0.6674, 0.6273], ["Ga", 0.8325, 0.1673, 0.6296], ["N", 0.1643, 0.6653, 0.6136], ["N", 0.3321, 0.0045, 0.6137], ["N", 0.1663, 0.1692, 0.6146], ["N", 0.3301, 0.5016, 0.6145], ["N", 0.5018, 0.8386, 0.614], ["N", 0.5013, 0.338, 0.614], ["N", 0.6653, 0.6677, 0.6134], ["N", 0.8325, 0.0026, 0.6135], ["N", 0.6658, 0.1701, 0.6152], ["N", 0.8354, 0.5021, 0.6146], ["N", 0.9964, 0.833, 0.6129], ["N", 0.999, 0.3338, 0.614], ["Ga", 0.1658, 0.6655, 0.5703], ["Ga", 0.3335, 0.001, 0.5703], ["Ga", 0.167, 0.1674, 0.5705], ["Ga", 0.3325, 0.5, 0.5706], ["Ga", 0.5005, 0.8344, 0.5704], ["Ga", 0.5004, 0.3341, 0.5705], ["Ga", 0.6664, 0.6667, 0.5701], ["Ga", 0.833, 0.0007, 0.5702], ["Ga", 0.6669, 0.1672, 0.571], ["Ga", 0.8342, 0.5002, 0.5707], ["Ga", 0.9993, 0.833, 0.5697], ["Ga", 1.0, 0.3335, 0.5708], ["N", 0.0, 0.5, 0.5559], ["N", 0.1667, 0.8333, 0.5559], ["N", 0.0, 0.0, 0.5559], ["N", 0.1667, 0.3333, 0.5559], ["N", 0.3333, 0.6667, 0.5559], ["N", 0.3333, 0.1667, 0.5559], ["N", 0.5, 0.5, 0.5559], ["N", 0.6667, 0.8333, 0.5559], ["N", 0.5, 0.0, 0.5559], ["N", 0.6667, 0.3333, 0.5559], ["N", 0.8333, 0.6667, 0.5559], ["N", 0.8333, 0.1667, 0.5559], ["Ga", 0.0, 0.5, 0.5121], ["Ga", 0.1667, 0.8333, 0.5121], ["Ga", 0.0, 0.0, 0.5121], ["Ga", 0.1667, 0.3333, 0.5121], ["Ga", 0.3333, 0.6667, 0.5121], ["Ga", 0.3333, 0.1667, 0.5121], ["Ga", 0.5, 0.5, 0.5121], ["Ga", 0.6667, 0.8333, 0.5121], ["Ga", 0.5, 0.0, 0.5121], ["Ga", 0.6667, 0.3333, 0.5121], ["Ga", 0.8333, 0.6667, 0.5121], ["Ga", 0.8333, 0.1667, 0.5121], ["N", 0.1667, 0.6667, 0.4978], ["N", 0.3333, 1.0, 0.4978], ["N", 0.1667, 0.1667, 0.4978], ["N", 0.3333, 0.5, 0.4978], ["N", 0.5, 0.8333, 0.4978], ["N", 0.5, 0.3333, 0.4978], ["N", 0.6667, 0.6667, 0.4978], ["N", 0.8333, 1.0, 0.4978], ["N", 0.6667, 0.1667, 0.4978], ["N", 0.8333, 0.5, 0.4978], ["N", 0.0, 0.8333, 0.4978], ["N", 1.0, 0.3333, 0.4978], ["Ga", 0.1667, 0.6667, 0.4539], ["Ga", 0.3333, 1.0, 0.4539], ["Ga", 0.1667, 0.1667, 0.4539], ["Ga", 0.3333, 0.5, 0.4539], ["Ga", 0.5, 0.8333, 0.4539], ["Ga", 0.5, 0.3333, 0.4539], ["Ga", 0.6667, 0.6667, 0.4539], ["Ga", 0.8333, 1.0, 0.4539], ["Ga", 0.6667, 0.1667, 0.4539], ["Ga", 0.8333, 0.5, 0.4539], ["Ga", 0.0, 0.8333, 0.4539], ["Ga", 1.0, 0.3333, 0.4539], ["N", 0.0, 0.5, 0.4396], ["N", 0.1667, 0.8333, 0.4396], ["N", 0.0, 0.0, 0.4396], ["N", 0.1667, 0.3333, 0.4396], ["N", 0.3333, 0.6667, 0.4396], ["N", 0.3333, 0.1667, 0.4396], ["N", 0.5, 0.5, 0.4396], ["N", 0.6667, 0.8333, 0.4396], ["N", 0.5, 0.0, 0.4396], ["N", 0.6667, 0.3333, 0.4396], ["N", 0.8333, 0.6667, 0.4396], ["N", 0.8333, 0.1667, 0.4396], ["Ga", 0.0, 0.5, 0.3957], ["Ga", 0.1667, 0.8333, 0.3957], ["Ga", 0.0, 0.0, 0.3957], ["Ga", 0.1667, 0.3333, 0.3957], ["Ga", 0.3333, 0.6667, 0.3957], ["Ga", 0.3333, 0.1667, 0.3957], ["Ga", 0.5, 0.5, 0.3957], ["Ga", 0.6667, 0.8333, 0.3957], ["Ga", 0.5, 0.0, 0.3957], ["Ga", 0.6667, 0.3333, 0.3957], ["Ga", 0.8333, 0.6667, 0.3957], ["Ga", 0.8333, 0.1667, 0.3957], ["N", 0.1667, 0.6667, 0.3814], ["N", 0.3333, 1.0, 0.3814], ["N", 0.1667, 0.1667, 0.3814], ["N", 0.3333, 0.5, 0.3814], ["N", 0.5, 0.8333, 0.3814], ["N", 0.5, 0.3333, 0.3814], ["N", 0.6667, 0.6667, 0.3814], ["N", 0.8333, 1.0, 0.3814], ["N", 0.6667, 0.1667, 0.3814], ["N", 0.8333, 0.5, 0.3814], ["N", 0.0, 0.8333, 0.3814], ["N", 1.0, 0.3333, 0.3814], ["H", 0.3333, 1.0, 0.3586], ["H", 0.1667, 0.1667, 0.3586], ["H", 0.3333, 0.5, 0.3586], ["H", 0.5, 0.8333, 0.3586], ["H", 0.6667, 0.6667, 0.3586], ["H", 0.6667, 0.1667, 0.3586], ["H", 0.8333, 0.5, 0.3586], ["H", 0.0, 0.8333, 0.3586], ["H", 1.0, 0.3333, 0.3586], ["Ga", 0.0023, 0.4968, 0.0003], ["Ga", 0.1653, 0.829, 0.0004], ["Ga", 0.0046, 0.9958, 0.9991], ["Ga", 0.1675, 0.3323, 0.0016], ["Ga", 0.3346, 0.6688, 0.001], ["Ga", 0.3372, 0.1663, 0.9997], ["Ga", 0.4961, 0.4948, 0.0], ["Ga", 0.6684, 0.8334, 0.0009], ["Ga", 0.5053, 0.0004, 0.9996], ["Ga", 0.6672, 0.3308, 0.9994], ["Ga", 0.8324, 0.6641, 0.001], ["Ga", 0.8341, 0.1636, 0.0013], ["N", 0.1663, 0.6646, 0.0154], ["N", 0.3352, 0.9978, 0.0129], ["N", 0.1697, 0.1645, 0.014], ["N", 0.3326, 0.5009, 0.0146], ["N", 0.5019, 0.8341, 0.0148], ["N", 0.5016, 0.3318, 0.0148], ["N", 0.6633, 0.6631, 0.0136], ["N", 0.8391, 0.9984, 0.0143], ["N", 0.6693, 0.1659, 0.015], ["N", 0.8345, 0.4973, 0.0135], ["N", 0.0002, 0.8297, 0.0152], ["N", 0.0002, 0.3299, 0.0149], ["Ga", 0.1664, 0.6665, 0.0584], ["Ga", 0.3337, 0.9997, 0.0575], ["Ga", 0.167, 0.1658, 0.0579], ["Ga", 0.3333, 0.5005, 0.0583], ["Ga", 0.5001, 0.8338, 0.0583], ["Ga", 0.5003, 0.333, 0.0581], ["Ga", 0.6659, 0.666, 0.0579], ["Ga", 0.8348, 0.0, 0.058], ["Ga", 0.6669, 0.1668, 0.0582], ["Ga", 0.8334, 0.4993, 0.0577], ["Ga", 0.0002, 0.8332, 0.0583], ["Ga", 0.9999, 0.333, 0.0584], ["N", 0.0, 0.5, 0.0725], ["N", 0.1667, 0.8333, 0.0725], ["N", 0.0, 0.0, 0.0725], ["N", 0.1667, 0.3333, 0.0725], ["N", 0.3333, 0.6667, 0.0725], ["N", 0.3333, 0.1667, 0.0725], ["N", 0.5, 0.5, 0.0725], ["N", 0.6667, 0.8333, 0.0725], ["N", 0.5, 0.0, 0.0725], ["N", 0.6667, 0.3333, 0.0725], ["N", 0.8333, 0.6667, 0.0725], ["N", 0.8333, 0.1667, 0.0725], ["Ga", 0.0, 0.5, 0.1163], ["Ga", 0.1667, 0.8333, 0.1163], ["Ga", 0.0, 0.0, 0.1163], ["Ga", 0.1667, 0.3333, 0.1163], ["Ga", 0.3333, 0.6667, 0.1163], ["Ga", 0.3333, 0.1667, 0.1163], ["Ga", 0.5, 0.5, 0.1163], ["Ga", 0.6667, 0.8333, 0.1163], ["Ga", 0.5, 0.0, 0.1163], ["Ga", 0.6667, 0.3333, 0.1163], ["Ga", 0.8333, 0.6667, 0.1163], ["Ga", 0.8333, 0.1667, 0.1163], ["N", 0.1667, 0.6667, 0.1307], ["N", 0.3333, 1.0, 0.1307], ["N", 0.1667, 0.1667, 0.1307], ["N", 0.3333, 0.5, 0.1307], ["N", 0.5, 0.8333, 0.1307], ["N", 0.5, 0.3333, 0.1307], ["N", 0.6667, 0.6667, 0.1307], ["N", 0.8333, 1.0, 0.1307], ["N", 0.6667, 0.1667, 0.1307], ["N", 0.8333, 0.5, 0.1307], ["N", 0.0, 0.8333, 0.1307], ["N", 1.0, 0.3333, 0.1307], ["Ga", 0.1667, 0.6667, 0.1745], ["Ga", 0.3333, 1.0, 0.1745], ["Ga", 0.1667, 0.1667, 0.1745], ["Ga", 0.3333, 0.5, 0.1745], ["Ga", 0.5, 0.8333, 0.1745], ["Ga", 0.5, 0.3333, 0.1745], ["Ga", 0.6667, 0.6667, 0.1745], ["Ga", 0.8333, 1.0, 0.1745], ["Ga", 0.6667, 0.1667, 0.1745], ["Ga", 0.8333, 0.5, 0.1745], ["Ga", 0.0, 0.8333, 0.1745], ["Ga", 1.0, 0.3333, 0.1745], ["N", 0.0, 0.5, 0.1889], ["N", 0.1667, 0.8333, 0.1889], ["N", 0.0, 0.0, 0.1889], ["N", 0.1667, 0.3333, 0.1889], ["N", 0.3333, 0.6667, 0.1889], ["N", 0.3333, 0.1667, 0.1889], ["N", 0.5, 0.5, 0.1889], ["N", 0.6667, 0.8333, 0.1889], ["N", 0.5, 0.0, 0.1889], ["N", 0.6667, 0.3333, 0.1889], ["N", 0.8333, 0.6667, 0.1889], ["N", 0.8333, 0.1667, 0.1889], ["Ga", 0.0, 0.5, 0.2327], ["Ga", 0.1667, 0.8333, 0.2327], ["Ga", 0.0, 0.0, 0.2327], ["Ga", 0.1667, 0.3333, 0.2327], ["Ga", 0.3333, 0.6667, 0.2327], ["Ga", 0.3333, 0.1667, 0.2327], ["Ga", 0.5, 0.5, 0.2327], ["Ga", 0.6667, 0.8333, 0.2327], ["Ga", 0.5, 0.0, 0.2327], ["Ga", 0.6667, 0.3333, 0.2327], ["Ga", 0.8333, 0.6667, 0.2327], ["Ga", 0.8333, 0.1667, 0.2327], ["N", 0.1667, 0.6667, 0.247], ["N", 0.3333, 1.0, 0.247], ["N", 0.1667, 0.1667, 0.247], ["N", 0.3333, 0.5, 0.247], ["N", 0.5, 0.8333, 0.247], ["N", 0.5, 0.3333, 0.247], ["N", 0.6667, 0.6667, 0.247], ["N", 0.8333, 1.0, 0.247], ["N", 0.6667, 0.1667, 0.247], ["N", 0.8333, 0.5, 0.247], ["N", 0.0, 0.8333, 0.247], ["N", 1.0, 0.3333, 0.247], ["H", 0.3333, 1.0, 0.2699], ["H", 0.1667, 0.1667, 0.2699], ["H", 0.3333, 0.5, 0.2699], ["H", 0.5, 0.8333, 0.2699], ["H", 0.6667, 0.6667, 0.2699], ["H", 0.6667, 0.1667, 0.2699], ["H", 0.8333, 0.5, 0.2699], ["H", 0.0, 0.8333, 0.2699], ["H", 1.0, 0.3333, 0.2699], ["O", 0.8758, 0.2673, 0.8517], ["Ta", 0.8778, 0.0452, 0.7577], ["Ta", 0.7938, 0.3537, 0.8743], ["O", 0.3268, 0.1783, 0.8458], ["Hf", 0.9854, 0.7011, 0.7533], ["Hf", 0.1715, 0.1043, 0.8762], ["O", 0.6707, 0.8689, 0.9608], ["Hf", 0.5818, 0.1919, 0.7718], ["O", 0.3803, 0.4419, 0.903], ["O", 0.535, 0.0257, 0.9581], ["O", 0.1303, 0.9161, 0.8856], ["Hf", 0.3002, 0.842, 0.6938], ["O", 0.9909, 0.0714, 0.8551], ["O", 0.3489, 0.1718, 0.957], ["O", 0.5876, 0.4726, 0.8408], ["O", 0.9789, 0.9711, 0.6672], ["O", 0.0684, 0.591, 0.7745], ["O", 0.1295, 0.2058, 0.9103], ["O", 0.606, 0.1767, 0.7298], ["O", 0.4769, 0.0155, 0.67], ["Ta", 0.2247, 0.0593, 0.7507], ["O", 0.4355, 0.6601, 0.868], ["O", 0.3538, 0.7012, 0.7835], ["O", 0.5514, 0.0203, 0.788], ["O", 0.9679, 0.8179, 0.7203], ["O", 0.1588, 0.3305, 0.672], ["O", 0.6753, 0.8209, 0.6689], ["O", 0.1548, 0.4804, 0.9131], ["O", 0.6225, 0.8535, 0.903], ["Hf", 0.7998, 0.9206, 0.8743], ["O", 0.0922, 0.4362, 0.7336], ["O", 0.3197, 0.0188, 0.7177], ["Hf", 0.9926, 0.272, 0.929], ["O", 0.6146, 0.2431, 0.8468], ["O", 0.8315, 0.6771, 0.96], ["O", 0.6614, 0.3537, 0.671], ["O", 0.0415, 0.0408, 0.7655], ["O", 0.7283, 0.9207, 0.7803], ["Hf", 0.5175, 0.1796, 0.9316], ["O", 0.8173, 0.952, 0.7202], ["Ta", 0.1669, 0.6506, 0.9371], ["O", 0.0096, 0.6658, 0.9153], ["O", 0.8885, 0.537, 0.8637], ["O", 0.1491, 0.8791, 0.7674], ["O", 0.2745, 0.7596, 0.8998], ["O", 0.7745, 0.3401, 0.7814], ["O", 0.1596, 0.3101, 0.96], ["O", 0.6276, 0.3365, 0.8978], ["O", 0.8358, 0.159, 0.9594], ["O", 0.6688, 0.6639, 0.7139], ["Hf", 0.0198, 0.2522, 0.8315], ["O", 0.3706, 0.207, 0.9022], ["O", 0.3803, 0.8237, 0.8348], ["Ta", 0.3128, 0.3135, 0.9355], ["O", 0.3544, 0.2089, 0.6696], ["O", 0.4845, 0.515, 0.6695], ["Hf", 0.4735, 0.8599, 0.8751], ["O", 0.8274, 0.528, 0.7264], ["Ta", 0.7109, 0.6417, 0.8175], ["Hf", 0.5012, 0.1786, 0.6948], ["O", 0.6467, 0.3118, 0.9591], ["Hf", 0.5453, 0.8528, 0.8043], ["O", 0.444, 0.4498, 0.9607], ["Hf", 0.2629, 0.624, 0.7431], ["Ta", 0.5008, 0.3038, 0.8626], ["O", 0.5591, 0.0469, 0.9034], ["O", 0.867, 0.8339, 0.9056], ["Hf", 0.9583, 0.3659, 0.7705], ["O", 0.0985, 0.7485, 0.8289], ["O", 0.207, 0.345, 0.8542], ["Hf", 0.5043, 0.6913, 0.6949], ["O", 0.3841, 0.1704, 0.773], ["O", 0.0323, 0.4875, 0.9596], ["O", 0.3216, 0.691, 0.9603], ["O", 0.3586, 0.5241, 0.7204], ["O", 0.5784, 0.6774, 0.8044], ["O", 0.1594, 0.5746, 0.8574], ["O", 0.4315, 0.788, 0.7219], ["Ta", 0.8527, 0.8424, 0.6934], ["O", 0.0235, 0.9676, 0.9588], ["Ta", 0.9668, 0.8044, 0.9354], ["Ta", 0.2731, 0.5044, 0.8787], ["O", 0.8471, 0.0838, 0.9076], ["Hf", 0.1926, 0.651, 0.8138], ["Ta", 0.695, 0.5126, 0.7], ["O", 0.8033, 0.7776, 0.8457], ["Ta", 0.677, 0.9966, 0.9337], ["O", 0.6472, 0.9225, 0.8465], ["O", 0.8315, 0.6607, 0.7859], ["O", 0.8862, 0.2063, 0.7374], ["O", 0.8113, 0.6582, 0.6692], ["O", 0.8712, 0.3384, 0.9095], ["O", 0.5161, 0.3661, 0.7153], ["Hf", 0.3253, 0.3466, 0.6974], ["O", 0.9962, 0.4726, 0.6708], ["O", 0.9312, 0.1845, 0.7922], ["O", 0.1022, 0.4312, 0.8067], ["O", 0.8449, 0.1719, 0.67], ["Hf", 0.0897, 0.7174, 0.8718], ["O", 0.3567, 0.7059, 0.6685], ["O", 0.2144, 0.1967, 0.7253], ["Hf", 0.9884, 0.3218, 0.6937], ["O", 0.1628, 0.8248, 0.6661], ["O", 0.1403, 0.7953, 0.9592], ["O", 0.1621, 0.7128, 0.7241]]}, "definitions": "The barrier for holes is the channel's valence edge less the insulator's, and that for electrons is the insulator's conduction edge less the channel's. By our own rule, the glass's valence edge passes over one filled level for every 20 anions, which in oxides usually puts it 0.2 to 0.7 eV under the highest, and with nitrogen can put it further. Its conduction edge passes over up to as many empty levels that are spread over fewer than ten atoms.", "run_times": ["r²SCAN and HSE06 on the channel's crystal (4 atoms): 11 s on 16 vCPUs (Intel Xeon).", "melt, quench and vibrations of the glass with PET-MAD, 6 runs (96 atoms): 2,324 to 2,488 s each on 4 vCPUs (AMD EPYC).", "r²SCAN relaxation of the glass in the DFT code, 6 runs (96 atoms): 133 to 468 s each on 16 vCPUs (AMD EPYC, Intel Xeon).", "levels of the glass in the DFT code, once with HSE06 and twice with dielectric-dependent PBE0, 6 runs (96 atoms): 323 to 641 s each on 16 vCPUs (AMD EPYC, Intel Xeon).", "melt and quench of the insulator on the channel with PET-MAD, 10 runs (273 atoms): 571 to 1,569 s each on 16 vCPUs (AMD EPYC, Intel Xeon).", "r²SCAN relaxation of the stack in the DFT code, 10 runs (363 atoms): 396 to 597 s each on 16 vCPUs (AMD EPYC, Intel Xeon)."]}